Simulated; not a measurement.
{"material": "amorphous SiO₂/largely crystalline HfO₂ with an oxide layer of 50% Mg and 50% Tm, at 3.6×10¹⁴ cations/cm²", "family": "thinner and thicker dipole layers between amorphous silica and largely crystalline hafnia", "design": {"dopant": "Mg", "codopant": "Tm", "share": 50, "cations": 4}, "added_cations_1e14_per_cm2": {"Mg": 1.81, "Tm": 1.81}, "method": "Learned potentials made this structure. NEP89 quenched the two films, and PET-MAD relaxed them, and then, with every mass set to 25 u, melted the middle of the stack at 5000 K, held it at 3200 K for 4.5 ps, cooled it to 1400 K in 9 ps and then to 100 K, and relaxed it. r²SCAN in our DFT code at 500 eV (PAW, Γ point, dipole correction) then relaxed it for up to 12 steps, towards 0.12 eV/Å. Atoms tagged 0 stayed where the potentials put them, and those tagged 2 moved as one body. The undoped stacks' and crystalline oxides' values were calculated beforehand in our DFT code, with the same PAW files. A threshold shift is the vacuum step of a blank, which is the same stack with a layer of HfO₂, less this stack's. The learned potential is poor for open 4f shells, so it melted Lu in place of Tm, and only the DFT relaxation tells the two apart. There Tm is trivalent, with its 4f electrons held in the core, so their levels are left out of the gap. The blank's layer has as many cations as this one. What HSE06 adds to the blank is taken from a blank with eight. No cell was tested for whether bonds still join the silica to the hafnia.", "check_against_measurements": "At this dose the method failed its check. With La, Al and Y, mean shifts from the blank were 0.165 V off, where predicting no shift gives 0.166, though the three came out in the measured order. From the stack with no layer, which wasn't the check's zero, they were 0.05 V off. The measured values were interpolated or scaled from other doses, and the other elements and quantities are unchecked at this one. Measured with Mg alone, in other stacks: −0.2 V (Ritzenthaler et al., ICICDT 2015) and −0.5 V (Sato et al., VLSI Symposium 2008), both at unknown doses. No measured shift was compared for Tm.", "limits": "There is no silicon channel, gate metal or fixed charge, and the layer was put at the interface by hand. The potentials have no explicit long-range electrostatics. PET-MAD's energies favour large dipoles more than r²SCAN's do, so it probably exaggerates differences between layers. The slab's free faces can set its gap. The melt's height is fixed by an assumed volume for each oxide, which the added thickness mostly repeats.", "note": "This is one small glass. Its step scatters from glass to glass by 0.6 to 1.2 V, depending on the layer, so only the mean of many is a prediction. A state's shares are as our DFT code divides it among the atoms, and another division would give other shares.", "caution": "Some of these results are doubtful; see the notes after them.", "zero_of_the_shifts": "The blank only adds HfO₂ to HfO₂, which should shift nothing, yet its vacuum step lies 0.21 ± 0.05 V from that of the stack with no layer, for an unknown cause. So the zero of these shifts is unsure by about that much, and those from the blank were mostly more negative than the measured ones.", "threshold_shift_of_all_cells_V": {"mean": -0.26, "standard_error": 0.084, "cells": 127, "mean_from_the_stack_with_no_layer": -0.047}, "r2SCAN": {"vacuum_step_hafnia_less_silica_eV": -1.68, "slab_gap_eV": 3.95, "highest_filled_state_shares": {"O": 0.96, "Si": 0.03, "Hf": 0.0, "Tm": 0.01, "Mg": 0.0}, "lowest_empty_state_shares": {"O": 0.45, "Si": 0.0, "Hf": 0.54, "Tm": 0.0, "Mg": 0.0}, "threshold_shift_V": -0.138, "largest_force_left_eV_per_angstrom": 0.117, "dopants": {"Mg": {"effective_coordination_number": 4.96, "oxygen_bond_angstrom": 2.094, "share_of_its_oxygens_on_Si": 0.44, "share_of_its_oxygens_on_Hf": 0.56}, "Tm": {"effective_coordination_number": 4.28, "oxygen_bond_angstrom": 2.133, "share_of_its_oxygens_on_Si": 0.89, "share_of_its_oxygens_on_Hf": 0.44}}, "Si_O_Si_bridges": 40, "oxygens_on_one_Si": 16, "O_O_bonds": 0}, "structure_from_the_learned_potentials": {"cell_angstrom": [10.5, 10.5, 27.0], "elements": "O O O Si O O Si Si O O O O O O Si O O Si Si O O O Si O O Si Si Si Si O O O Si Si O O O O O O O O O Si O Si O O O O O O Si Si Si O Si O Si O Si O O Si O Si Si O O O O O O O Hf Hf O O O Hf O O O Hf O Hf Hf O O O O Hf O Hf O O Hf O Hf O Hf O O Hf O Hf O O O O O O Hf O O O O Hf Hf Hf O O O O O Hf O Hf O O O Hf Hf Hf O O Hf O Hf O O O O O O O Tm Mg O Mg O Tm O", "tags": "010101000100110001111001111100000010100001110011001100111000000011110011212111122111122221111111211112222122122221112211222111121211211221221121111111111", "positions_angstrom": [[1.491, 1.993, 8.645], [3.625, 3.206, 10.367], [9.067, 2.102, 5.14], [3.149, 7.14, 11.595], [9.126, 8.83, 7.297], [4.109, 4.363, 13.574], [10.117, 4.784, 8.021], [3.852, 3.66, 6.308], [1.049, 8.034, 7.364], [3.126, 7.992, 10.224], [8.272, 7.332, 5.297], [5.706, 0.946, 7.866], [7.502, 2.278, 9.448], [0.578, 10.029, 8.847], [5.2, 6.271, 6.923], [8.322, 10.027, 5.102], [3.523, 3.583, 7.868], [1.617, 0.611, 9.505], [4.344, 0.618, 15.142], [7.111, 4.552, 10.838], [7.752, 7.582, 10.635], [2.605, 4.09, 5.396], [10.39, 8.672, 8.3], [1.204, 0.731, 11.045], [9.692, 6.21, 11.702], [7.755, 2.264, 13.087], [6.76, 8.92, 10.473], [8.244, 3.487, 10.31], [1.323, 4.971, 5.771], [8.034, 4.657, 5.493], [4.728, 7.453, 5.917], [4.507, 6.543, 8.37], [7.152, 0.854, 8.618], [3.943, 8.838, 6.213], [3.077, 8.082, 12.948], [4.949, 4.838, 6.219], [9.506, 4.338, 9.561], [9.481, 3.463, 7.317], [6.614, 1.457, 5.421], [8.233, 0.871, 7.398], [0.058, 4.29, 5.031], [7.455, 10.164, 9.674], [4.14, 2.211, 14.957], [4.157, 8.002, 8.99], [1.112, 4.947, 7.399], [1.286, 8.006, 5.751], [8.723, 2.741, 11.773], [0.844, 9.637, 13.768], [4.82, 10.1, 5.786], [6.773, 6.34, 7.184], [6.19, 2.68, 12.862], [10.127, 7.629, 9.498], [9.26, 3.594, 5.7], [5.319, 1.043, 6.276], [3.068, 2.478, 9.039], [4.51, 6.299, 11.826], [2.4, 9.178, 13.952], [9.29, 6.03, 7.382], [9.034, 8.709, 5.672], [0.013, 8.662, 5.023], [8.076, 6.075, 6.3], [2.578, 8.879, 5.363], [1.52, 6.485, 5.274], [8.101, 0.973, 5.776], [5.557, 8.553, 9.516], [0.619, 5.825, 12.55], [9.392, 7.662, 10.922], [9.636, 9.025, 11.681], [3.565, 8.89, 7.792], [4.25, 2.17, 5.88], [6.31, 9.302, 11.962], [8.168, 0.648, 13.125], [6.867, 5.427, 21.27], [9.482, 6.545, 16.092], [4.155, 5.664, 21.37], [2.428, 8.863, 17.413], [9.725, 3.428, 17.119], [3.982, 10.261, 16.53], [1.356, 2.224, 15.249], [4.272, 1.761, 21.41], [8.179, 0.312, 21.412], [3.292, 0.789, 9.335], [0.326, 1.916, 19.23], [8.731, 9.382, 17.406], [3.378, 10.438, 14.003], [6.936, 7.354, 20.584], [1.373, 3.62, 19.801], [5.233, 7.377, 21.803], [10.453, 3.544, 21.39], [6.176, 2.385, 16.489], [0.54, 6.824, 13.787], [0.006, 8.086, 15.174], [2.229, 5.235, 15.636], [0.634, 1.915, 17.003], [1.651, 0.316, 17.775], [4.16, 7.639, 17.192], [9.529, 9.134, 21.205], [1.98, 6.933, 18.185], [3.311, 5.489, 17.252], [0.198, 8.722, 17.135], [7.95, 2.181, 17.138], [7.995, 8.112, 21.977], [8.282, 6.237, 19.439], [9.145, 5.164, 20.964], [5.662, 2.01, 19.977], [5.611, 8.908, 16.709], [2.686, 2.17, 20.328], [4.865, 5.451, 19.555], [8.7, 9.116, 15.286], [2.301, 5.076, 20.807], [2.95, 0.053, 21.569], [8.454, 9.067, 19.495], [6.357, 3.932, 19.822], [7.327, 7.813, 17.092], [3.187, 9.432, 19.259], [2.242, 3.858, 17.999], [10.228, 6.824, 21.45], [4.144, 8.99, 21.04], [7.518, 6.682, 15.226], [7.179, 9.413, 13.723], [4.602, 3.711, 21.884], [5.463, 0.071, 21.53], [7.99, 3.351, 20.868], [6.543, 5.431, 13.794], [7.524, 4.936, 16.152], [8.929, 5.239, 17.591], [4.84, 4.99, 16.129], [9.356, 1.856, 20.747], [7.526, 3.879, 18.317], [0.177, 0.406, 21.357], [6.9, 10.377, 17.636], [5.904, 3.638, 14.956], [6.799, 0.171, 19.904], [2.366, 3.734, 14.408], [1.8, 6.262, 11.523], [2.848, 7.404, 21.266], [1.658, 0.274, 19.836], [5.867, 10.465, 14.934], [1.265, 6.881, 20.058], [5.77, 8.825, 19.637], [9.471, 0.774, 16.772], [10.482, 5.173, 19.299], [0.807, 8.85, 20.173], [8.222, 1.447, 19.078], [0.977, 4.338, 13.065], [5.832, 7.91, 14.894], [10.267, 0.316, 12.378], [4.734, 6.302, 13.904], [7.977, 2.834, 14.585], [7.567, 6.032, 12.144], [8.03, 7.536, 13.444], [5.021, 4.085, 11.593], [2.162, 8.418, 15.391]]}, "structure_after_r2SCAN": {"cell_angstrom": [10.5, 10.5, 27.0], "elements": "O O O Si O O Si Si O O O O O O Si O O Si Si O O O Si O O Si Si Si Si O O O Si Si O O O O O O O O O Si O Si O O O O O O Si Si Si O Si O Si O Si O O Si O Si Si O O O O O O O Hf Hf O O O Hf O O O Hf O Hf Hf O O O O Hf O Hf O O Hf O Hf O Hf O O Hf O Hf O O O O O O Hf O O O O Hf Hf Hf O O O O O Hf O Hf O O O Hf Hf Hf O O Hf O Hf O O O O O O O Tm Mg O Mg O Tm O", "tags": "010101000100110001111001111100000010100001110011001100111000000011110011212111122111122221111111211112222122122221112211222111121211211221221121111111111", "positions_angstrom": [[1.491, 1.993, 8.645], [3.56, 3.207, 10.359], [9.067, 2.102, 5.14], [3.075, 7.147, 11.503], [9.126, 8.83, 7.297], [4.004, 4.362, 13.433], [10.117, 4.784, 8.021], [3.852, 3.66, 6.308], [1.049, 8.034, 7.364], [3.078, 8.025, 10.158], [8.272, 7.332, 5.297], [5.706, 0.946, 7.866], [7.512, 2.272, 9.453], [0.574, 10.036, 8.832], [5.2, 6.271, 6.923], [8.322, 10.027, 5.102], [3.523, 3.583, 7.868], [1.626, 0.601, 9.484], [4.235, 0.675, 14.965], [7.091, 4.576, 10.749], [7.71, 7.588, 10.558], [2.605, 4.09, 5.396], [10.39, 8.672, 8.3], [1.204, 0.727, 11.023], [9.62, 6.234, 11.637], [7.644, 2.262, 13.034], [6.734, 8.926, 10.406], [8.237, 3.509, 10.286], [1.323, 4.971, 5.771], [8.034, 4.657, 5.493], [4.728, 7.453, 5.917], [4.507, 6.543, 8.37], [7.152, 0.854, 8.618], [3.943, 8.838, 6.213], [2.993, 8.099, 12.833], [4.949, 4.838, 6.219], [9.525, 4.334, 9.562], [9.481, 3.463, 7.317], [6.614, 1.457, 5.421], [8.233, 0.871, 7.398], [0.058, 4.29, 5.031], [7.475, 10.162, 9.654], [4.019, 2.269, 14.818], [4.148, 8.001, 8.968], [1.112, 4.947, 7.399], [1.286, 8.006, 5.751], [8.673, 2.792, 11.786], [0.764, 9.676, 13.607], [4.82, 10.1, 5.786], [6.773, 6.34, 7.184], [6.11, 2.716, 12.774], [10.127, 7.648, 9.503], [9.26, 3.594, 5.7], [5.319, 1.043, 6.276], [3.051, 2.474, 9.025], [4.44, 6.322, 11.725], [2.316, 9.222, 13.791], [9.29, 6.03, 7.382], [9.034, 8.709, 5.672], [0.013, 8.662, 5.023], [8.076, 6.075, 6.3], [2.578, 8.879, 5.363], [1.52, 6.485, 5.274], [8.101, 0.973, 5.776], [5.552, 8.579, 9.427], [0.552, 5.829, 12.435], [9.336, 7.699, 10.891], [9.528, 9.068, 11.657], [3.565, 8.89, 7.792], [4.25, 2.17, 5.88], [6.224, 9.292, 11.87], [8.033, 0.668, 12.995], [6.822, 5.552, 21.033], [9.332, 6.626, 15.887], [4.11, 5.79, 21.133], [2.317, 8.966, 17.207], [9.698, 3.514, 16.883], [3.858, 10.338, 16.344], [1.226, 2.192, 15.0], [4.226, 1.887, 21.172], [8.134, 0.438, 21.175], [3.298, 0.789, 9.316], [0.288, 2.043, 18.975], [8.634, 9.487, 17.178], [3.294, 10.485, 13.816], [6.891, 7.48, 20.346], [1.327, 3.746, 19.564], [5.188, 7.502, 21.566], [10.407, 3.67, 21.152], [5.934, 2.648, 16.508], [0.529, 6.818, 13.678], [-0.117, 8.138, 14.967], [2.173, 5.198, 15.455], [0.462, 1.918, 16.752], [1.531, 0.38, 17.544], [4.075, 7.753, 17.032], [9.484, 9.26, 20.968], [1.891, 7.022, 17.937], [3.269, 5.652, 17.031], [0.083, 8.795, 16.913], [7.8, 2.338, 16.858], [7.95, 8.238, 21.739], [8.237, 6.362, 19.202], [9.1, 5.289, 20.727], [5.617, 2.136, 19.739], [5.514, 9.016, 16.566], [2.64, 2.296, 20.091], [4.82, 5.577, 19.318], [8.633, 9.243, 15.081], [2.255, 5.202, 20.57], [2.904, 0.179, 21.332], [8.409, 9.193, 19.258], [6.312, 4.058, 19.585], [7.222, 7.929, 16.895], [3.133, 9.554, 19.025], [2.351, 4.064, 17.878], [10.183, 6.949, 21.212], [4.099, 9.116, 20.802], [7.34, 6.676, 15.103], [7.074, 9.426, 13.626], [4.557, 3.837, 21.647], [5.418, 0.197, 21.293], [7.945, 3.477, 20.631], [6.432, 5.433, 13.61], [7.482, 4.912, 15.956], [8.924, 5.312, 17.394], [4.822, 5.346, 15.781], [9.311, 1.981, 20.509], [7.542, 3.994, 18.135], [0.132, 0.532, 21.12], [6.809, 10.514, 17.422], [5.738, 3.709, 14.822], [6.754, 0.297, 19.667], [2.258, 3.719, 14.213], [1.737, 6.255, 11.41], [2.803, 7.53, 21.028], [1.613, 0.4, 19.599], [5.775, 10.584, 14.782], [1.219, 7.007, 19.821], [5.724, 8.951, 19.399], [9.322, 0.862, 16.514], [10.433, 5.286, 19.054], [0.761, 8.976, 19.935], [8.189, 1.562, 18.832], [0.845, 4.316, 12.902], [5.726, 8.017, 14.73], [10.17, 0.415, 12.283], [4.604, 6.322, 13.845], [7.802, 2.729, 14.589], [7.505, 6.06, 12.042], [7.962, 7.53, 13.377], [4.986, 4.145, 11.5], [2.076, 8.46, 15.222]]}, "notes_on_the_results": {"known_limit": "Where our DFT code holds a lanthanide's 4f shell in the core, it uses pslibrary's PAW files with an added f projector. That projector was set by agreement with VASP, so a repeat in VASP isn't wholly independent. "}, "run_times": ["melt and quench of 2 cells with the learned potential PET-MAD, 64 runs (153 atoms): 1,889 to 3,567 s each on 4 vCPUs (AMD EPYC, Intel Xeon).", "r²SCAN relaxation in our DFT code, 128 runs (153 atoms): 100 to 646 s each on 16 vCPUs (AMD EPYC, Intel Xeon).", "HSE06 single point in our DFT code, 4 runs (153 atoms): 414 to 759 s each on 16 vCPUs (AMD EPYC)."]}